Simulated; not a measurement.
{"formula": "ZrAuZn3", "space_group": "P2_1/m", "property": "Bader charges", "method": {"name": "r²SCAN, with Bader's analysis of the density", "program": "our DFT code", "known_error": "In our tests on over 100 crystals, our DFT code's and VASP's mean charges of an element differed by 0.01 e in the median, and by about 0.3 e at most, in perchlorates, where our DFT code's match a calculation with all the electrons."}, "notes": ["Sites are numbered by element in the order of the structure's list, and are given only where an element's atoms differ by 0.05 e or more.", "A Bader charge is not an oxidation state: in a salt it's usually smaller, and in an alloy it also counts how the atoms share the space.", "Our own script averages the atoms' charges, and gives any maximum of the density on a bond between two like atoms of a non-metal or metalloid to those atoms.", "Electrons between the atoms, as in an electride, count as an atom's unless the density has a maximum there.", "The values leave out spin–orbit coupling."], "caution": "The crystal's structure or ground state is in some doubt; see the notes after the results.", "values": {"mean_charges_e": {"Zr": 1.48, "Au": -0.92, "Zn": -0.19}, "charges_of_unlike_sites_e": {"Zn1": -0.27, "Zn2": -0.03, "Zn3": -0.26}, "mean_basin_volumes_Å3": {"Zr": 15.6, "Au": 21.4, "Zn": 14.7}}, "structure": {"cell": {"a": 7.005, "b": 4.147, "c": 5.887, "beta": 108.65}, "sites": [["Zr", "2e", 0.2017, 0.25, 0.1758], ["Au", "2e", 0.4472, 0.25, 0.8105], ["Zn", "2e", 0.0188, 0.25, 0.6419], ["Zn", "2e", 0.6318, 0.25, 0.4862], ["Zn", "2e", 0.7993, 0.25, 0.16]], "relaxed_in": "r²SCAN", "starting_structure": "a calculated one from the Alexandria database"}, "ground_state": {"method": "r²SCAN", "program": "our DFT code", "energy_above_hull_meV_per_atom": 36, "magnetic_order": "none"}, "notes_on_the_results": {"notes": ["The remaining notes are on the crystal's structure and ground state.", "The crystal's relaxation moved far from the starting structure."]}, "run_times": {"this_property": ["Our DFT code, r²SCAN single point with Bader charges (10 atoms, 504 k-points): 12 s on 16 vCPUs (AMD EPYC)."]}}